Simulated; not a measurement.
{"formula": "La2Ni4GeAs3", "space_group": "P-4m2", "property": "orbital make-up of the electronic states", "method": {"name": "r²SCAN, with Löwdin's projections of the states", "program": "our DFT code", "known_error": "In our tests on 61 crystals, our DFT code and VASP agreed within 0.05 eV on a centre and 1 point on a share nine times in ten, but another choice of orbitals often changes a share by 10 to 60% of itself, and typically moves a centre by 0.1 eV, or by 0.3 for an early metal's d and 0.7 for a metal's p."}, "notes": ["Our DFT code projects the states on free atoms' orbitals, made orthogonal by Löwdin's method, and our own script averages over energy, so counts and shares are approximate.", "A shell's centre is the mean energy of the middle 80% of its filled states, over all its element's atoms, and its marks are the means around their 10% and 90% points. Its count includes its share of the bonds, so a formally empty shell has one too.", "Energies are from the Fermi level, and states are counted down to −12 eV, or −17 for La 5d, Ge 4s, Ge 4p, As 4s and As 4p. A shell may have gaps between its marks, so its centre is a mean and needn't be a level. Weight in a distant band can pull a mark far out, and the centre too.", "Densities of states are of both spins, and are converged to about 5%, except beside narrow peaks and in dips. Those at the Fermi level are averaged over about 0.1 eV, so beside a steep edge they take in its tail.", "The rest of the states lies in shells that aren't named, such as most elements' outer s, or in no orbital, as between the atoms. Most metals' empty p shells aren't projected on, so their neighbours' counts and shares take in part of that weight.", "The d shell of La is wide enough to take in part of the neighbours' states, so its weight in the filled states and at the Fermi level can be too high.", "The f shell of La is empty in the free atom, so its count is mixed in from other states, and its weight in the filled states and at the Fermi level depends much on the projection."], "values": {"filled_shells": {"La 5d": {"electrons_per_atom": 2.3, "centre_eV": null, "lower_mark_eV": null, "upper_mark_eV": -0.5}, "La 4f": {"electrons_per_atom": 0.2, "centre_eV": -1.93, "lower_mark_eV": -5.2, "upper_mark_eV": -0.2}, "Ni 3d": {"electrons_per_atom": 8.9, "centre_eV": -1.99, "lower_mark_eV": -3.7, "upper_mark_eV": -0.8}, "Ge 4s": {"electrons_per_atom": 1.5, "centre_eV": -8.73, "lower_mark_eV": -10.7, "upper_mark_eV": -3.1}, "Ge 4p": {"electrons_per_atom": 2.8, "centre_eV": -3.52, "lower_mark_eV": null, "upper_mark_eV": -0.8}, "As 4s": {"electrons_per_atom": 1.5, "centre_eV": -11.69, "lower_mark_eV": -12.5, "upper_mark_eV": -7.6}, "As 4p": {"electrons_per_atom": 3.7, "centre_eV": -4.04, "lower_mark_eV": -6.0, "upper_mark_eV": -1.3}}, "states_at_the_fermi_level_per_eV_per_atom": 0.53, "mean_states_per_eV_per_atom_in_ranges_from_the_fermi_level": {"−1.5 to 0 eV": 0.92, "−0.3 to 0 eV": 0.58, "0 to 0.3 eV": 0.44, "0 to 1.5 eV": 0.32}, "shares_at_the_fermi_level_percent": {"Ni 3d": 49, "As 4p": 18, "La 5d": 16, "Ge 4p": 5, "La 4f": 4, "As 4s": 2, "Ge 4s": 2, "the rest": 5}, "states_at_the_fermi_level_per_eV_per_atom_of_its_element": {"La 5d": 0.42, "La 4f": 0.096, "Ni 3d": 0.65, "Ge 4s": 0.083, "Ge 4p": 0.28, "As 4s": 0.036, "As 4p": 0.33}}, "structure": {"cell": {"a": 4.198, "c": 9.619}, "sites": [["La", "2g", 0, 0.5, 0.2466], ["Ni", "1a", 0, 0, 0], ["Ni", "1b", 0.5, 0.5, 0], ["Ni", "2g", 0, 0.5, 0.6204], ["Ge", "1c", 0.5, 0.5, 0.5], ["As", "1d", 0, 0, 0.5], ["As", "2g", 0, 0.5, 0.8721]], "relaxed_in": "r²SCAN", "starting_structure": "a calculated one from the Alexandria database"}, "ground_state": {"method": "r²SCAN", "program": "our DFT code", "energy_above_hull_meV_per_atom": 23, "magnetic_order": "none"}, "notes_on_the_results": {"notes": ["Part of La 5d lies far down, among the s bands, which pull its lower mark down to −9.4 eV, and can pull its centre too, which comes out at −3.06 eV, so neither is given as a value.", "Part of Ge 4p lies far down, among the s bands, which pull its lower mark down to −8.0 eV, so that isn't given as a value.", "Within 1.5 eV of the Fermi level the density of states, per eV and atom and averaged over about 0.1 eV, is highest (1.93) at the lower end of that range. Within 1.5 eV of the Fermi level it is lowest (0.23) at +1.35 eV."]}, "run_times": {"this_property": ["Our DFT code, r²SCAN single point with density of states (10 atoms, 324 k-points, 1,792-point k-mesh for the density of states): 36 s on 16 vCPUs (AMD EPYC)."]}}